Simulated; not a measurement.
{"material": "AlN with compensating vacancies on 4.17% of the cation sites and compensating vacancies on 4.17% of the N sites, stress-free", "wanted": "its permittivity, stiffness and piezoelectric constants", "series": ["AlN with n anion vacancies and n cation vacancies, in a cell of 48 formula units, stress-free: the number n changes", "Wurtzites with 2 anion vacancies and 2 cation vacancies, in a cell of 48 formula units, stress-free: the host changes"], "method": "Plane-wave PAW DFT in our DFT code, at 0 K, in a neutral periodic cell of 48 formula units, Al46N46, with a smooth cutoff centred at 570 eV (510 in HSE06). Structures were searched with the learned potential PET-MAD, and relaxed on the forces of r²SCAN+rVV10. Vacancies and guest anions are on the lowest sites that a search of the stress-free phase found. The cell's a and c are relaxed, and it keeps its hexagonal shape. Values in r²SCAN, PBEsol, LDA and HSE06 are each relaxed again in that functional, on its own lattice. Gaps are between the last filled and the first empty level on four k-points that include Γ, after a search for lower electronic states. Optical permittivities and Born charges are by perturbation theory, on k-points that our DFT code refines. The ions' harmonic response, the stiffness and the Berry phases are by finite differences on the k-point (¼, ¼, ¼), and in HSE06 on those four points.", "definitions": "Permittivities are relative and at fixed strain, stiffnesses are at fixed field, and piezoelectric constants are the proper ones. All are those of one domain, with no part from moving walls, hopping defects or a change of phase. Axis 3 is c, from a cation to the anion that it bonds along c, and the tensors are averaged about it. d33f = e33/C33 and e31f = e31 − e33·C13/C33 are a clamped film's, kt² = e33²/(e33² + ε₀·ε33·C33), and the sound speed is the longitudinal one at open circuit. The effective polar frequency is that at which one vibration with all the Born charges' strength would give the ions' part of the permittivity. The shifts are means along axis 3, for a field or a strain along it, and linearity is tested only there. Coordinations are Hoppe's effective ones.", "known_errors": ["Mean errors of r²SCAN+rVV10 against measurements at room temperature, with marks that were set beforehand: undoped wurtzites' stiffness, 5% on 15 values (mark 10%); undoped wurtzites' piezoelectric constants, 17% on 6 values (mark 20%); undoped wurtzites' static permittivity, 8% on 5 values (mark 15%); AlScN's stiffness, 5% on 14 values (mark 10%) and 8% on 6 changes with doping (mark 50%); AlScN's piezoelectric constants e, 10% on 11 values (mark 20%) and 22% on 2 changes with doping (mark 50%); AlScN's piezoelectric constants d, 13% on 7 values (mark 30%); d33 in wurtzite alloys other than AlScN, 57% on 4 values (mark 30%), which misses; their gain in d33, 37% on 6 changes with doping (mark 50%); AlN alloys' coupling, 36% on 7 values (mark 30%) and 65% on 2 changes with doping (mark 50%), which misses; AlN alloys' sound speed, 6% on 5 values (mark 7%) and 20% on 3 changes with doping (mark 50%); AlN alloys' static permittivity, 19% on 8 values (mark 20%); wurtzites' optical permittivity, 12% on 11 values (mark 10%) and 37% on 5 changes with doping (mark 50%), which misses.", "For AlN and its alloys alone, the sizes were off by these amounts: static permittivity −35 to +15% (9 values); constants e −13 to +24% (14 values); constants d −22 to +28% (9 values); coupling −4 to +94% (7 values); stiffness −16 to +14% (19 values); optical permittivity −6 to −3% (3 values).", "Most alloys' measured values are films' or resonators', and laboratories differ by up to about half, so that error may not all be the method's. Strained films, GaN's piezoelectric constants and hosts other than AlN, GaN and ZnO weren't checked against measurements.", "Against denser k-meshes, in three alloys, the semilocal permittivities, stiffnesses and e33 moved by 0.2% at most, and the shears' e by under 2%.", "In 8 polar cells VASP, along our DFT code's patterns of shifts, differed on average by 12.6% in the ions' part of ε33, 1.2% in e33 and 0.3% in C33.", "In 12 nitride alloys, the standard deviation between two or three quasi-random arrangements was 0 to 8% in e33, 1 to 12% in d33f and 0 to 5% in ε33."], "phases": {"wurtzite": {"static_permittivity_33": {"r²SCAN+rVV10": 10.0, "r²SCAN": 9.95, "PBEsol": 10.54, "LDA": 10.26, "HSE06": 9.77}, "static_permittivity_11": {"r²SCAN+rVV10": 7.61, "r²SCAN": 7.61, "PBEsol": 8.13, "LDA": 7.96, "HSE06": 7.53}, "optical_permittivity_33": {"r²SCAN+rVV10": 4.33, "r²SCAN": 4.3, "PBEsol": 4.72, "LDA": 4.63, "HSE06": 4.2}, "optical_permittivity_11": {"r²SCAN+rVV10": 4.19, "r²SCAN": 4.16, "PBEsol": 4.55, "LDA": 4.47, "HSE06": 4.07}, "e33_C_per_m2": {"r²SCAN+rVV10": 1.52, "r²SCAN": 1.46, "PBEsol": 1.57, "LDA": 1.62, "HSE06": 1.5}, "e31_C_per_m2": {"r²SCAN+rVV10": -0.56, "r²SCAN": -0.54, "PBEsol": -0.57, "LDA": -0.58, "HSE06": -0.54}, "e15_C_per_m2": {"r²SCAN+rVV10": -0.25, "r²SCAN": -0.23, "PBEsol": -0.27, "LDA": -0.28, "HSE06": -0.25}, "d33_pm_per_V": {"r²SCAN+rVV10": 6.6, "r²SCAN": 6.2, "PBEsol": 7.6, "LDA": 7.5, "HSE06": 6.5}, "d31_pm_per_V": {"r²SCAN+rVV10": -2.5, "r²SCAN": -2.4, "PBEsol": -2.9, "LDA": -2.8, "HSE06": -2.5}, "d15_pm_per_V": {"r²SCAN+rVV10": -2.4, "r²SCAN": -2.2, "PBEsol": -2.8, "LDA": -2.9, "HSE06": -2.4}, "d33f_pm_per_V": {"r²SCAN+rVV10": 4.96, "r²SCAN": 4.75, "PBEsol": 5.61, "LDA": 5.56, "HSE06": 4.93}, "e31f_C_per_m2": {"r²SCAN+rVV10": -1.05, "r²SCAN": -0.99, "PBEsol": -1.1, "LDA": -1.14, "HSE06": -1.02}, "thickness_coupling_kt2_percent": {"r²SCAN+rVV10": 7.8, "r²SCAN": 7.3, "PBEsol": 8.6, "LDA": 9.0, "HSE06": 7.9}, "C33_GPa": {"r²SCAN+rVV10": 306, "r²SCAN": 307, "PBEsol": 279, "LDA": 292, "HSE06": 305}, "C11_GPa": {"r²SCAN+rVV10": 350, "r²SCAN": 349, "PBEsol": 323, "LDA": 338, "HSE06": 349}, "C12_GPa": {"r²SCAN+rVV10": 131, "r²SCAN": 128, "PBEsol": 126, "LDA": 133, "HSE06": 131}, "C13_GPa": {"r²SCAN+rVV10": 98, "r²SCAN": 96, "PBEsol": 95, "LDA": 100, "HSE06": 99}, "C44_GPa": {"r²SCAN+rVV10": 104, "r²SCAN": 105, "PBEsol": 95, "LDA": 99, "HSE06": 105}, "sound_speed_along_c_km_per_s": {"r²SCAN+rVV10": 10.35, "r²SCAN": 10.36, "PBEsol": 9.97, "LDA": 10.09, "HSE06": 10.33}, "gap_eV": {"r²SCAN+rVV10": 1.9, "r²SCAN": 2.03, "PBEsol": 1.65, "LDA": 1.64, "HSE06": 2.93}, "lattice_constants_A": {"r²SCAN+rVV10": [3.123, 4.979], "r²SCAN": [3.127, 4.988], "PBEsol": [3.134, 4.99], "LDA": [3.109, 4.95], "HSE06": [3.125, 4.977]}, "what_explains_them_in_r²SCAN+rVV10": {"c_over_a": 1.594, "mean_u": 0.3966, "least_and_most_buckling_of_a_column_A": [0.01, 0.64], "volume_per_cation_site_A3": 21.03, "density_g_per_cm3": 3.101, "by_element": {"Al": {"coordination": 3.9, "bond_A": 1.883, "bader_charge_e": 2.5, "born_charge_11_33_e": [2.49, 2.63], "shift_against_N_pm_per_MV_per_cm": 0.26, "shift_against_N_pm_per_percent_of_strain": 0.95}, "N": {"coordination": 3.9, "bond_A": 1.883, "bader_charge_e": -2.5, "born_charge_11_33_e": [-2.49, -2.63]}}, "largest_shear_stress_that_the_held_shape_leaves_GPa": 0.2, "vacancies'_and_guest_anions'_sites": [{"what": "cation vacancy", "bonded_sites": ["N", "N", "N", "vacancy"], "nearest_vacancy_A": 1.9}, {"what": "cation vacancy", "bonded_sites": ["N", "N", "vacancy", "vacancy"], "nearest_vacancy_A": 1.9}, {"what": "anion vacancy", "bonded_sites": ["Al", "Al", "Al", "vacancy"], "nearest_vacancy_A": 1.9}, {"what": "anion vacancy", "bonded_sites": ["Al", "Al", "vacancy", "vacancy"], "nearest_vacancy_A": 1.9}], "effective_polar_frequency_11_33_per_cm": [669, 548], "ions'_part_of_the_permittivity_33": {"linear": 5.67, "between fields of ±1 MV/cm": 5.68}, "with_the_ions_clamped": {"e33_C_per_m2": -0.34, "C33_GPa": 419}, "ions'_part_of_e33_C_per_m2": {"linear": 1.85, "between strains of ±0.5%": 1.85}}}}, "changes": {"from": "AlN, stress-free", "the wurtzite phase's static permittivity along c": {"r²SCAN+rVV10": 0.85, "r²SCAN": 0.78, "PBEsol": 0.75, "LDA": 0.73, "HSE06": 0.62, "methods_agree_on_the_sign": "yes"}, "the wurtzite phase's e33, in C/m²": {"r²SCAN+rVV10": 0.01, "r²SCAN": 0.0, "PBEsol": -0.02, "LDA": -0.02, "HSE06": -0.03, "methods_agree_on_the_sign": "too close to tell"}, "the wurtzite phase's d33 with its plane clamped, in pm/V": {"r²SCAN+rVV10": 1.04, "r²SCAN": 0.94, "PBEsol": 1.13, "LDA": 1.13, "HSE06": 0.91, "methods_agree_on_the_sign": "yes"}, "the wurtzite phase's thickness coupling kt², in %": {"r²SCAN+rVV10": 1.0, "r²SCAN": 0.9, "PBEsol": 1.0, "LDA": 1.1, "HSE06": 0.8, "methods_agree_on_the_sign": "yes"}, "the wurtzite phase's C33, in GPa": {"r²SCAN+rVV10": -78, "r²SCAN": -77, "PBEsol": -75, "LDA": -79, "HSE06": -76, "methods_agree_on_the_sign": "yes"}}, "r²SCAN+rVV10_structure_of_the_wurtzite_phase": {"cell_A": [[9.37, 0.0, 0.0], [0.0, 10.819, 0.0], [0.0, 0.0, 9.959]], "fractional_positions": {"Al": "0.9990 0.0004 0.0039; 0.1670 0.2512 0.0063; 0.0013 0.1732 0.2511; 0.9952 0.0019 0.5044; 0.1671 0.2477 0.5014; 0.9980 0.1662 0.7552; 0.1588 0.4092 0.7287; 0.0040 0.4986 0.0053; 0.1694 0.7500 0.9291; 0.9690 0.6496 0.2647; 0.1683 0.9550 0.2651; 0.0021 0.4970 0.5025; 0.1645 0.7507 0.5102; 0.9889 0.6635 0.7514; 0.1650 0.9280 0.7504; 0.3353 0.0009 0.0038; 0.4999 0.2497 0.0022; 0.3330 0.1713 0.2522; 0.5259 0.4035 0.2650; 0.3385 0.9997 0.5044; 0.4993 0.2467 0.5044; 0.3339 0.1657 0.7548; 0.5114 0.4102 0.7517; 0.3300 0.4996 0.9228; 0.4974 0.7483 0.0070; 0.5007 0.9105 0.2522; 0.3325 0.4979 0.5128; 0.5026 0.7511 0.5023; 0.3413 0.6711 0.7171; 0.5031 0.9176 0.7558; 0.6659 0.9989 0.0044; 0.8334 0.2498 0.0025; 0.6693 0.1634 0.2533; 0.8403 0.4149 0.2505; 0.6659 0.0006 0.5037; 0.8341 0.2506 0.5028; 0.6688 0.1655 0.7542; 0.8328 0.4162 0.7555; 0.6674 0.5000 0.0039; 0.8337 0.7490 0.0050; 0.6570 0.6677 0.2515; 0.8307 0.9164 0.2546; 0.6702 0.5020 0.5039; 0.8297 0.7521 0.5046; 0.6671 0.6672 0.7564; 0.8317 0.9165 0.7547", "N": "0.9965 0.9975 0.1950; 0.1683 0.2319 0.1890; 0.9987 0.1657 0.4426; 0.1693 0.4148 0.4898; 0.9961 0.0008 0.6934; 0.1658 0.2385 0.6943; 0.9979 0.1654 0.9443; 0.1615 0.4133 0.9322; 0.9894 0.5054 0.1883; 0.0002 0.6689 0.4464; 0.1662 0.9166 0.4457; 0.9917 0.5022 0.6935; 0.1583 0.7557 0.7116; 0.9989 0.6666 0.9421; 0.1671 0.9206 0.9431; 0.3384 0.9995 0.1946; 0.5021 0.2501 0.1942; 0.3350 0.1644 0.4435; 0.4993 0.4170 0.4468; 0.3358 0.9993 0.6935; 0.5020 0.2470 0.6934; 0.3357 0.1666 0.9437; 0.5028 0.4151 0.9436; 0.5055 0.7529 0.1907; 0.3319 0.6664 0.5034; 0.5014 0.9168 0.4438; 0.3398 0.4939 0.7167; 0.5122 0.7562 0.6942; 0.3380 0.6689 0.9289; 0.4998 0.9172 0.9448; 0.6669 0.0003 0.1949; 0.8314 0.2494 0.1935; 0.6668 0.1674 0.4439; 0.8332 0.4167 0.4421; 0.6680 0.0013 0.6944; 0.8331 0.2507 0.6938; 0.6666 0.1660 0.9448; 0.8324 0.4158 0.9447; 0.6649 0.4992 0.1950; 0.8328 0.7518 0.1960; 0.6678 0.6661 0.4427; 0.8319 0.9170 0.4450; 0.6683 0.5006 0.6933; 0.8308 0.7513 0.6935; 0.6682 0.6653 0.9456; 0.8334 0.9156 0.9453"}}, "run_times": ["one phase's search with PET-MAD, and its r²SCAN+rVV10 relaxations in our DFT code, 2 runs (92 atoms): 855 to 1,909 s each on 8 vCPUs (AMD EPYC, Intel Xeon).", "r²SCAN+rVV10 relaxations and responses to fields and strains, for 1 phase, in our DFT code (92 atoms): 434 s on 16 vCPUs (AMD EPYC 9R45).", "the phases relaxed again in r²SCAN, in our DFT code, with steps from PET-MAD (92 atoms): 51 s on 8 vCPUs (Intel Xeon).", "r²SCAN relaxations and responses to fields and strains, for 1 phase, in our DFT code (92 atoms): 963 s on 16 vCPUs (Intel Xeon).", "the phases relaxed again in PBEsol, in our DFT code, with steps from PET-MAD (92 atoms): 40 s on 8 vCPUs (AMD EPYC).", "PBEsol relaxations and responses to fields and strains, for 1 phase, in our DFT code (92 atoms): 450 s on 16 vCPUs (AMD EPYC).", "the phases relaxed again in LDA, in our DFT code, with steps from PET-MAD (92 atoms): 49 s on 8 vCPUs (Intel Xeon).", "LDA relaxations and responses to fields and strains, for 1 phase, in our DFT code (92 atoms): 373 s on 16 vCPUs (Intel Xeon).", "HSE06 relaxations and responses to fields and strains, for 1 phase, in our DFT code (92 atoms): 2,377 s on 16 vCPUs (AMD EPYC 9R45)."]}